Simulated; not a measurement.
{"formula": "Ba3O(CO4)", "space_group": "I4/mcm", "property": "band gap", "method": {"name": "HSE06, without phonons or spin–orbit coupling, but for the values that name the coupling", "program": "dft", "known_error": "In our tests on crystals other than halides to which it gave 4 to 6 eV, HSE06 missed 14 measured band gaps by 0.4 eV on average, nearly always too narrow, and 28 edges of absorption by as much, either way."}, "structure": {"cell": {"a": 7.259, "c": 10.525}, "sites": [["Ba", "4a", 0, 0, 0.25], ["Ba", "8h", 0.1813, 0.6813, 0], ["C", "4b", 0, 0.5, 0.25], ["O", "4c", 0, 0, 0], ["O", "16l", 0.1122, 0.6122, 0.3282]], "relaxed_in": "r²SCAN", "starting_structure": "a calculated one from the Alexandria database"}, "values": {"band_gap_eV": 5.26, "gap_type": "direct", "valence_top_at": "Γ", "conduction_bottom_at": "Γ", "least_direct_gap_eV": 5.26, "band_gap_with_spin_orbit_eV": 5.2}, "ground_state": {"method": "r²SCAN", "program": "dft", "energy_above_hull_meV_per_atom": 57, "band_gap_eV": 4.26, "magnetic_order": "none"}, "notes_on_the_results": {"notes": ["The gap with spin–orbit coupling is HSE06's, less the 0.06 eV that the coupling takes from the gap in r²SCAN on this structure."]}, "run_times": {"this_property": ["HSE06 single point with band energies (18 atoms, 3×3×3 k-mesh, bands at 5 k-points): 16 s on 16 vCPUs (AMD EPYC).", "r²SCAN+SOC single point with band energies (18 atoms, 75 k-points, with a search for the band edges over many further k-points): 34 s on 16 vCPUs (AMD EPYC).", "Together these used 13 vCPU-minutes.", "Of these, the runs added for a study of the band edges with spin–orbit coupling (methods run: r²SCAN+SOC) used 9.1 vCPU-minutes.", "A calculation may also rest on runs that weren't added for it."]}}